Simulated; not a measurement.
{"fragment": "Al(CH3)Cl2", "formula": "AlCH3Cl2", "face": "RhAl(110)", "about": "Part of a network of reactions for the thermal atomic layer deposition of RhAl on itself. The slab was cut from the crystal at rev-vdW-DF2's lattice (a = 2.990 Å), and is 6.4 Å thick, with its lowest 50% of atoms held and Al and Rh outermost. In rev-vdW-DF2 it had the lowest surface energy of 8 endings of 5 low-index faces that aren't polar, each in its smallest cell, at chemical potentials midway between those of the film's equilibria with its two neighbouring solids. In rev-vdW-DF2's tests of this slab with Cl, CO and an adatom, a finer k-mesh than the energies' moved an energy of adsorption by up to 0.04 eV (2.3%), a wider cell (where the site was the same) by 0.009 eV (0.5%), and more held layers by 0.06 eV (3.7%), where the percentages are of those energies' mean size.", "method": "Plane-wave PAW DFT. rev-vdW-DF2 made the structures and vibrations, from starts that learned potentials proposed, and r²SCAN+rVV10, optB88-vdW and RPBE are single points on those structures. optB88-vdW is close kin to rev-vdW-DF2, so their agreement shows little, and RPBE has no dispersion, so it binds large fragments too weakly. A star marks what is adsorbed. Each fragment is alone in its cell on a clean face, where a film that grows is crowded and rough. Energies are electronic, with no zero-point energy unless they say so. The slab is Al32Rh32, with its lowest 32 atoms held, in a cell of 1.01 nm² by 25 Å, with a dipole correction. Its k-mesh is 2×2 shifted for structures and 3×3 for energies, which are extrapolated from a Gaussian smearing of 0.2 eV. Each energy had a search for lower electronic states. rev-vdW-DF2's also tested for a magnet, and the other methods have spin only where it found one. Free molecules and solids were relaxed in rev-vdW-DF2 too, in cells and meshes of their own, and each method has one cutoff for them and the slab. Atoms count as bonded within 1.22 times the sum of their covalent radii plus 0.1 Å, and hollows of different stacking aren't told apart. Wavenumbers are with the slab held still, so by the reduced mass the stretch of a bond to one of its atoms is too low, by up to about half where that atom is much the lighter.", "search": "The learned potential PET-MAD relaxed 112 starts, which were made by docking it at random sites. It then tried 64 changes to the lowest. Another learned potential relaxed 144 more starts. DFT relaxed 5 of the proposed structures.", "known_errors": ["Against 9 binding energies of H, O and small molecules on Ru, Rh and Ir, derived from measurements, the mean absolute error was 0.33 eV (29% of the mean size) in rev-vdW-DF2, 0.49 (43%) in r²SCAN+rVV10, 0.33 (29%) in optB88-vdW and 0.29 (25%) in RPBE. In rev-vdW-DF2, all of them were too strong. RPBE's error is mostly that of NH₃ and two alkanes, which it binds too weakly or not at all. In rev-vdW-DF2, 7 differences between them of over 0.2 eV (0.61 on average) were 25% off, and 100% had the right sign. So rev-vdW-DF2 missed our pass mark (0.2 eV and 25%, with differences under 50% off and 85% right in sign). Trends between faces are barely tested. No measured case had a halogen, a precursor or a large ligand, or was on Mo or a compound.", "In all 26 whole reactions that were checked against tabulated enthalpies (of metal halides, carbonyls and RuO₄), all four methods put the way from the gaseous precursor to the film too far uphill, by a mean 1.6 to 1.9 eV a molecule (47% to 57% of the mean size). Their spread doesn't show this error, and how it's shared among the steps is unknown.", "A random 75 early fragments were searched again, about three times as hard and from another seed. In rev-vdW-DF2 that found a state over 0.1 eV lower (3% of a mean formation energy) in 6 of them, by at most 0.8 eV. The larger ones among them had had about 50 to 65 starts on PET-MAD, where later ones have 112."], "first_starts_that_became_something_else_on_PET-MAD": {"Al(CH3)Cl* + Cl*": 2}, "adsorption_energy_eV": {"reaction": "Al(CH3)Cl2(g) → Al(CH3)Cl2*", "rev-vdW-DF2": -1.82, "r²SCAN+rVV10": -2.07, "optB88-vdW": -1.8, "RPBE": -0.76, "range": "1.31 eV, 81% of their mean size (0.27 eV without RPBE)", "signs": "agree"}, "formation_energy_eV": {"reaction": "Al(solid) + CH4(g) + 2 HCl(g) → Al(CH3)Cl2* + 1.5 H2(g)", "rev-vdW-DF2": -3.36, "r²SCAN+rVV10": -3.62, "optB88-vdW": -3.58, "RPBE": -2.18, "range": "1.44 eV, 45% of their mean size (0.26 eV without RPBE)", "signs": "agree"}, "desorption": {"about": "Whole, by detailed balance with an ideal gas, assuming that every collision sticks with no barrier, on 15 sites a nm². It may react sooner. The adsorbate's atoms vibrate harmonically on a rigid slab, with imaginary modes and those under 50 cm⁻¹ raised to that, which understates the entropy of what is loosely bound.", "°C": [200, 300, 400], "rev-vdW-DF2_zero_point_change_on_adsorbing_eV": 0.0, "free_energy_of_adsorption_at_10_Pa_eV": {"rev-vdW-DF2": [-0.54, -0.29, -0.03], "r²SCAN+rVV10": [-0.79, -0.54, -0.28], "optB88-vdW": [-0.52, -0.26, -0.01], "RPBE": [0.52, 0.78, 1.03]}, "log10_rate_constant_per_s": {"rev-vdW-DF2": [-1.9, 1.3, 3.5], "r²SCAN+rVV10": [-4.5, -0.9, 1.7], "optB88-vdW": [-1.6, 1.5, 3.7], "RPBE": [9.4, 10.7, 11.5], "range": [13.9, 11.6, 9.8], "range_without_RPBE": [2.9, 2.4, 2.0]}}, "in_rev-vdW-DF2": {"bonded": "Al to 1 Al and 1 Rh; Cl to 1 Rh; Cl to 1 Al and 1 Rh", "bonds_to_the_slab_Å": {"Al1–Rh(s)": [2.44], "Al1–Al(s)": [2.96], "Cl6–Rh(s)": [2.56], "Cl7–Al(s)": [2.46], "Cl7–Rh(s)": [2.8]}, "own_bonds_Å": {"Al1–C2": 1.95, "C2–H3": 1.1, "C2–H4": 1.1, "C2–H5": 1.1, "Al1–Cl6": 2.29, "Al1–Cl7": 2.52}, "bader_charge_e": -0.05, "bader_charges_e": {"Al1": 2.11, "C2": -0.71, "H3": 0.01, "H4": 0.01, "H5": 0.01, "Cl6": -0.71, "Cl7": -0.76}, "work_function_eV": {"clean": 5.05, "with_it": 5.07}, "d_band_centre_of_the_bonded_atoms_when_clean_eV": -1.61, "largest_move_of_a_slab_atom_Å": 0.11, "wavenumbers_cm-1": "39 57 58 93 111 114 124 138 174 212 248 324 634 649 660 1166 1393 1397 2930 3009 3020", "poses_and_their_eV_above_it_on_the_structures_mesh": [["Al to 1 Al and 1 Rh; Cl to 1 Rh; Cl to 1 Al", -0.01], ["Al to 1 Al and 1 Rh; Cl to 1 Rh; Cl to 1 Al and 1 Rh", 0.0], ["Al to 2 Al and 1 Rh; Cl to 1 Al (×2)", 0.09], ["Al to 1 Al and 2 Rh; Cl to 1 Rh (×2)", 0.37]], "structure_Å": "Al1 0.00 0.00 2.18; C2 -0.80 -0.60 3.86; H3 -1.74 -0.07 4.03; H4 -0.13 -0.42 4.71; H5 -1.02 -1.68 3.80; Cl6 0.93 2.07 2.47; Cl7 2.23 -1.17 2.16; Al(s) 1.91 -0.21 -0.08; Rh(s) -0.69 -0.19 -0.16; Rh(s) 1.04 2.23 -0.08; Rh(s) 2.82 -2.64 -0.15"}, "doubts": ["Some of these results are doubtful; see the notes after them."], "notes_on_the_results": {"doubts": ["In DFT 1 of its 5 starts didn't stay whole, and the lowest of those became Al(CH3)Cl* + Cl*, so this minimum may be a high and short-lived one, whose energy is no guide to how strongly the face binds it."]}, "run_times": ["a search for a fragment's poses with the learned potential PET-MAD (71 atoms): 336 s on 16 vCPUs (AMD EPYC).", "relaxations with a learned potential, and not DFT (71 atoms): 16 s on one shared H100.", "rev-vdW-DF2 relaxation of a slab, 6 runs (64 to 71 atoms): 21 to 183 s each on 16 vCPUs (AMD EPYC, Intel Xeon).", "rev-vdW-DF2 single point on a slab, with a search for lower electronic states, 4 runs (64 to 71 atoms): 12 to 186 s each on 16 vCPUs (AMD EPYC).", "r²SCAN+rVV10 single point on a slab, with a search for lower electronic states, 2 runs (64 to 71 atoms): 72 to 184 s each on 16 vCPUs (AMD EPYC, Intel Xeon).", "optB88-vdW single point on a slab, with a search for lower electronic states, 2 runs (64 to 71 atoms): 21 to 28 s each on 16 vCPUs (AMD EPYC).", "RPBE single point on a slab, with a search for lower electronic states, 2 runs (64 to 71 atoms): 18 to 30 s each on 16 vCPUs (AMD EPYC).", "rev-vdW-DF2 force constants of an adsorbate by finite differences in the DFT code, 2 runs (71 atoms): 274 to 383 s each on 16 vCPUs (AMD EPYC, Intel Xeon)."]}